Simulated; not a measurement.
{"series": "Single impacts of H at 5 eV on Si(100)-(2×1), with one Cl on each dimer atom, along the normal", "what_changes": "the aim", "about": "These values are gathered from the members' own records, and the series may have further members that aren't given here. A pair of members is compared in the methods that have both. The methods disagree on it if two put it in opposite orders, each by more than any stated margin, and it's otherwise too close to tell if one is within that margin. Signs are counted likewise. A percentage is null where the mean size is within the margin. Agreement between methods doesn't show that they're right.", "quantities": [{"quantity": "the share of its energy that the projectile takes away, in %", "methods_and_checks": ["Each value is from one trajectory of a neutral atom into a slab at rest, by Born–Oppenheimer dynamics in VASP in the functional that is named. It hasn't been checked against measurements. The periodic cells are small, which can change what leaves and the damage. Such cells were tested against much larger ones with Ar, on a learned potential. Where either cell lost an atom off its top, both lost as many in about 70%. The counts of broken bonds differed by 28% of their mean. Bonds are judged by distance."], "members": [{"member": "a point 0.1 Å from the highest Si atom", "note": "Nothing else leaves within 202 fs. No bond is left broken or new. Its own record lists a doubt."}, {"member": "point 1 of an evenly scattered sequence", "note": "In r²SCAN: The H is reflected, and keeps 4.11 eV (82.3% of its energy). Nothing else leaves within 101 fs. No bond is left broken or new.", "r²SCAN": 82.3}]}, {"quantity": "the projectile's greatest depth beneath the host's highest atom, in Å", "methods_and_checks": ["Each value is from one trajectory of a neutral atom into a slab at rest, by Born–Oppenheimer dynamics in VASP in the functional that is named. It hasn't been checked against measurements."], "members": [{"member": "a point 0.1 Å from the highest Si atom", "note": "Its own record lists a doubt.", "r²SCAN": 0.44}, {"member": "point 1 of an evenly scattered sequence", "r²SCAN": 1.46}]}, {"quantity": "the greatest kinetic energy of any of the slab's atoms, in eV", "methods_and_checks": ["Each value is from one trajectory of a neutral atom into a slab at rest, by Born–Oppenheimer dynamics in VASP in the functional that is named. It hasn't been checked against measurements."], "members": [{"member": "a point 0.1 Å from the highest Si atom", "note": "Its own record lists a doubt.", "r²SCAN": 0.43}, {"member": "point 1 of an evenly scattered sequence", "r²SCAN": 0.71}]}, {"quantity": "the potential energy at the step with the greatest force on the projectile, in eV", "methods_and_checks": ["Single points in VASP on structures from one r²SCAN trajectory for each member, counted from the slab at rest and the projectile far away. All the methods share those structures, and what an impact leaves is partly chance, so their agreement doesn't make a jump between members a trend. No such energy has been checked against a measurement."], "members": [{"member": "a point 0.1 Å from the highest Si atom", "note": "Its own record lists a doubt.", "r²SCAN": 3.98, "r²SCAN+rVV10": 3.91, "PBEsol": 3.56, "RPBE": 4.09}, {"member": "point 1 of an evenly scattered sequence", "r²SCAN": 4.77, "r²SCAN+rVV10": 4.75, "PBEsol": 4.59, "RPBE": 4.94}], "agreement": {"margin": 0.2, "all methods": {"on_each_member's_sign": {"agree": 2, "disagree": 0}, "on_each_pair's_order": {"agree": 1, "disagree": 0}}, "r²SCAN+rVV10 against r²SCAN": {"on_each_member's_sign": {"agree": 2, "disagree": 0}, "on_each_pair's_order": {"agree": 1, "disagree": 0}, "mean_difference": -0.045, "mean_absolute_difference_as_percent_of_the_mean_size": 1.0, "mean_absolute_difference_in_changes_between_members_as_percent_of_their_mean_size": 6.3}, "PBEsol against r²SCAN": {"on_each_member's_sign": {"agree": 2, "disagree": 0}, "on_each_pair's_order": {"agree": 1, "disagree": 0}, "mean_difference": -0.3, "mean_absolute_difference_as_percent_of_the_mean_size": 6.9, "mean_absolute_difference_in_changes_between_members_as_percent_of_their_mean_size": 30.4}, "RPBE against r²SCAN": {"on_each_member's_sign": {"agree": 2, "disagree": 0}, "on_each_pair's_order": {"agree": 1, "disagree": 0}, "mean_difference": 0.14, "mean_absolute_difference_as_percent_of_the_mean_size": 3.2, "mean_absolute_difference_in_changes_between_members_as_percent_of_their_mean_size": 7.6}}}]}